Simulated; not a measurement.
{"formula": "TaB2", "space_group": "P6/mmm", "property": "relaxed structure and ground state", "method": {"name": "PBEsol", "program": "VASP 6.6.1", "in_general": "The crystal is relaxed with density functional theory in VASP, a plane-wave PAW code, using PBEsol, a GGA functional, with spin. DFT starts from a learned potential's guess (PET-MAD or PET-OMat) where that lies near the starting structure, and from the starting structure too where the guess goes far. A few collinear magnetic orders are tried wherever a moment survives, and the relaxation keeps the starting symmetry unless such an order lowers it. All this is at 0 K, for perfectly ordered crystals, without zero-point energy, spin–orbit coupling, a Hubbard U or long-range dispersion forces. VASP gives the energies, forces and stresses, and our own optimiser moves the atoms and the cell, with the stress corrected for the finite cutoff."}, "structure": {"cell": {"a": 3.087, "c": 3.284}, "sites": [["Ta", "1a", 0, 0, 0], ["B", "2d", "1/3", "2/3", 0.5]], "relaxed_in": "PBEsol", "starting_structure": "a measured one from the Crystallography Open Database", "before_relaxation": {"space_group": "P6/mmm", "cell": {"a": 3.098, "c": 3.24}, "sites": [["Ta", "1a", 0, 0, 0], ["B", "2d", "1/3", "2/3", 0.5]]}}, "values": {"volume_Å3_per_atom": 9.03, "density_g_per_cm3": 12.41, "formation_energy_eV_per_atom": -0.712, "band_gap_eV": 0.0, "magnetic_order": "none"}, "measured": ["Measured at an unlisted temperature: a = 3.098 Å and c = 3.240 Å (Rieger et al., Monatshefte für Chemie - Chemical Monthly, 1965; COD 1510838). The relaxed volume is 0.6% larger."], "notes_on_the_results": {"notes": ["Relaxed TaB₂: space group P6/mmm, 3 atoms in the primitive cell, 9.03 Å³ per atom, 12.41 g/cm³", "Neighbours: Ta has 12 B at 2.42 Å and 8 Ta (6 at 3.09 and 2 at 3.28 Å). B has 3 B at 1.78 Å and 6 Ta at 2.42 Å.", "Formation energy: −0.712 eV per atom, from bcc Ta (space group Im-3m) and α-rhombohedral B (space group R-3m).", "Magnetism: no moments. No lower state came from starting with parallel spins.", "Band gap (PBEsol): none, so it is a metal. The density of states at the Fermi level, averaged over about 0.1 eV, is 0.32 per eV per atom."]}, "run_times": {"this_calculation": ["VASP, PBEsol single point, 3 runs (3 atoms, light settings): from 5 s (10×10×10 k-mesh) to 10 s (10×10×10 k-mesh, spin-polarised) on 16 vCPUs, summing to 22 s.", "The learned potential PET-OMat, finite-difference Hessian to precondition DFT's relaxation, 2 runs (3 atoms): 10 to 13 s each on 4 vCPUs (AMD EPYC).", "VASP, PBEsol relaxation, 2 runs (3 atoms, 3 steps): 17 s (900 k-points) and 35 s (4,624 k-points) on 16 vCPUs.", "VASP, PBEsol single point with band energies (3 atoms, 2,028 k-points, bands at 317 k-points): 13 s on 16 vCPUs (Intel Xeon).", "Together these used 25 vCPU-minutes."]}}